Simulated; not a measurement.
{"title": "First ligand exchange, on hydroxylated monoclinic ZrO₂(-111), with 4.5 bridging OH per nm²: Zr(NMe₂)₄ binds at O–H and loses NMe₂ as HNMe₂", "sort": "first ligand exchange", "process": "Steps of this sort occur in a precursor's half-cycle of atomic layer deposition. These molecules and this surface are one of many combinations that were calculated for comparison, and need not be a working process.", "equation": "O–H* + Zr(NMe₂)₄ → O–Zr(NMe₂)₃* + HNMe₂", "notation": "A star marks what is bound to the surface. NMe₂ is dimethylamido.", "surface": "hydroxylated monoclinic ZrO₂(-111), with 4.5 bridging OH per nm²", "molecules": ["Zr(NMe₂)₄, tetrakis(dimethylamido)zirconium (TDMAZ)", "HNMe₂, dimethylamine"], "series": [{"series": "on several surfaces: Zr(NMe₂)₄ binds at X–H and loses NMe₂ as HNMe₂", "what_changes": "the surface", "here": "hydroxylated monoclinic ZrO₂(-111), with 4.5 bridging OH per nm²"}, {"series": "on hydroxylated monoclinic ZrO₂(-111), with 4.5 bridging OH per nm²: M(NMe₂)₄ binds at O–H and loses NMe₂ as HNMe₂", "what_changes": "the central atom M", "here": "Zr"}, {"series": "on hydroxylated monoclinic ZrO₂(-111), with 4.5 bridging OH per nm²: ZrL₄ binds at O–H and loses L as HL", "what_changes": "the ligand L", "here": "NMe₂"}, {"series": "on hydroxylated monoclinic ZrO₂(-111), with 4.5 bridging OH per nm²: a precursor of Zr binds at O–H and loses NMe₂ as HNMe₂", "what_changes": "the rest of the precursor", "here": "Zr(NMe₂)₄"}, {"series": "on hydroxylated monoclinic ZrO₂(-111), with 4.5 bridging OH per nm²: Zr(NMe₂)₄ loses one NMe₂ after another, the first as it arrives from the gas", "what_changes": "the number of ligands already lost", "here": 0}], "method": {"slab": "The slab was cut from the bulk crystal, with 3 trilayers, of which the lowest is held. Water was split on it, at places that were sought with the learned potential PET-MAD and ranked in r²SCAN+rVV10. Its back has the same ending, which is held too. The cell has r²SCAN+rVV10's own lattice constants. Every OH bridges two Zr, whereas half of those on the like face of HfO₂ are terminal, so the two differ in their sites as well as their cation. For this record DFT relaxed all but the 45 held atoms of the slab's 126 (Zr₃₆H₁₂O₇₈), in a periodic cell of 11.97 by 12.18 Å at 114° (1.33 nm²) that is 30 Å high.", "dft": "Plane-wave PAW DFT in our DFT code, with a cutoff of 540 eV (around which the plane waves fade out), the Γ point alone, Gaussian smearing of 0.01 eV and a dipole correction. Each gas is one molecule in a box, at the same cutoff. Structures were converged on r²SCAN+rVV10's own forces, to 0.03 eV/Å unless a doubt says otherwise, by our optimiser, in which a learned potential only chooses the next point. Each energy is then a single point with a search for lower electronic states, magnetic ones included. The values in HSE06-D3(BJ), rev-vdW-DF2, RPBE and ωB97M-V are such single points on r²SCAN+rVV10's structures, and not those methods' own minima or saddles. RPBE has no dispersion term, so can put a state that dispersion binds, as it does a large adsorbed molecule, far too high.", "search": "Paths were searched with the potential PET-MAD (PET-MAD-S 1.6, learned from r²SCAN without spin), with D3(BJ) added. From 22 choices of reacting atoms it relaxed 285 poses with the bonds half made, tried to climb from 33 of them to saddles, and drove the bonds from 20 other starts, and found 42 paths, repeats included. The choices were of these sorts: at an OH bonded to two Zr, with that group's own hydrogen; at an O atom bonded to three Zr, with the proton of a neighbour, an OH bonded to two Zr; at an OH bonded to two Zr, with that group's own hydrogen, from a start that also touches an O atom bonded to three Zr. A second learned potential made 184 further searches for saddles and relaxed 200 poses of the adsorbed gas. 4 of the lowest paths were then tried in DFT. The record gives one that runs downhill from the gas if there is one, and otherwise the lowest, preferring those without side reactions. Each saddle has a negative curvature in DFT, and was followed down on both sides. A lower path, or another reaction altogether, may exist. Any barrier between the gas and the path's start wasn't searched for in DFT.", "zero_point_terms": "They are harmonic, from the vibrations of 20 atoms at and around the reacting bonds, with all the others held. Each is for r²SCAN+rVV10's own states, and needn't suit a method whose value is between others. None is given for a value whose free molecule isn't wholly among those atoms.", "warnings": "The optimiser's points go through the program's interface for dynamics, which can warn of a trajectory's energy whenever the search jumps to an unrelated structure. A real change of electronic state at a given structure shows against its single point, and is then listed as a doubt."}, "known_errors": ["This sort of step missed our check against measurements. Against 4 measured apparent activation energies, of silanes with silica's OH and of water with Al–CH₃, with zero-point terms added, r²SCAN+rVV10 was off by 0.27 eV on average (31% of their mean size), and too low in 2. On the same structures the error was 0.26 eV (30%) in HSE06-D3(BJ), 0.28 eV (33%) in rev-vdW-DF2, 0.48 eV (56%) in RPBE. Of 5 differences over 0.3 eV between those cases, r²SCAN+rVV10 had the right sign in 3, and was off by 0.45 eV (55%) on average. One reference was measured in supercritical CO₂, and one is our slope through two measured rates. No barrier of a metal precursor, or on a nitride, was checked. As a rough test of energies, one molecule's ligand exchanges in r²SCAN+rVV10 released this share of a whole cycle's measured heat, which includes the film's condensation: 72% for Al₂O₃.", "In 97 random steps of this kind, searched with one potential, a second search with twice the tries found a path more than 0.1 eV lower, or one with no barrier, in 16, where barriers averaged 0.9 eV. Three slower ones hadn't ended, and neither search can find a mechanism that wasn't among its routes.", "On our structures, mostly of non-metals, VASP's single points repeated 133 of r²SCAN+rVV10's barriers to 0.008 eV on average (1% of their mean size), and 159 reaction energies to 0.012 eV (1%). A finer k-mesh moved such values by under 0.01 eV on average (under 1%), and by 0.17 eV at most.", "Energies are electronic ones, extrapolated to no smearing, with no zero-point, thermal or entropy terms and no spin–orbit coupling. They hold for this slab and coverage, and the slab's size wasn't varied for this case."], "doubts": ["Some of these results are doubtful; see the notes after them."], "reacting_bonds": {"site_and_mechanism": "at an O atom bonded to three Zr, with the proton of a neighbour, an OH bonded to two Zr", "bonds_to_form": ["H121–N129", "Zr127–O110"], "bonds_to_break": ["O115–H121"], "bonds_free_to_break_or_stay": ["Zr127–N129"]}, "outcome": "One saddle was found on the path. The path's largest rise is from the path's end to the products apart.", "values": [{"quantity": "barrier", "definition": "The energy of the saddle less that of the adsorbed complex. The path itself starts 0.40 eV above the latter, and no barrier between those two was calculated.", "eV": null}, {"quantity": "saddle's energy from the gas", "definition": "The energy of the saddle less that of the reactants apart. It's negative where the saddle lies below the gas's level.", "eV": null}, {"quantity": "reverse barrier", "definition": "The energy of the saddle less that of the path's end.", "eV": null}, {"quantity": "largest rise", "definition": "Each method's own largest rise from one state to a later one, between the reactants and the products, among the states that it calculated. In r²SCAN+rVV10 it's from the path's end to the products apart.", "eV": {"r²SCAN+rVV10": 0.73, "HSE06-D3(BJ)": 0.64, "rev-vdW-DF2": 0.59, "RPBE": 1.14, "ωB97M-V": 0.78}, "agreement": "The slab's 4 methods with dispersion span 0.19 eV, or 26% of r²SCAN+rVV10's value.", "zero_point_term_to_add_eV": {"r²SCAN+rVV10": -0.09}}, {"quantity": "adsorption energy", "definition": "The energy of the adsorbed complex less that of the reactants apart. It's negative where the gas binds. The value includes a change of the surface's own, in which Zr105–O118 parted. Only places near the reacting sites were searched.", "eV": {"r²SCAN+rVV10": -3.07, "HSE06-D3(BJ)": -3.25, "rev-vdW-DF2": -2.44, "RPBE": 0.74, "ωB97M-V": -3.32}, "agreement": "The slab's 4 methods with dispersion agree on the sign, and span 0.88 eV, or 29% of r²SCAN+rVV10's value. RPBE, without dispersion, has the opposite sign to r²SCAN+rVV10."}, {"quantity": "reaction energy", "definition": "The energy of the products apart less that of the reactants apart. It's negative where the step releases energy. The surface after was relaxed from this path's end, and may not be in its lowest form.", "eV": {"r²SCAN+rVV10": -2.62, "HSE06-D3(BJ)": -3.03, "rev-vdW-DF2": -2.2, "RPBE": -0.17, "ωB97M-V": -2.89}, "agreement": "The slab's 4 methods with dispersion agree on the sign, and span 0.83 eV, or 32% of r²SCAN+rVV10's value. RPBE, without dispersion, has the same sign as r²SCAN+rVV10."}, {"quantity": "reaction energy to the lowest product found", "definition": "The same equation's energy, to the lowest product of a separate search over sites and conformers, which a learned potential proposed and DFT relaxed. No path to that product was calculated. This case's series take this value. Its route or site, before it relaxed: at an OH bonded to two Zr, with that group's own hydrogen, from a start that also touches an O atom bonded to three Zr. In it O107 is bonded to Zr127, Zr103, Zr100 and Zr97; O119 is bonded to Zr127 and Zr97; Zr127 is bonded to O119, N129, N156, O107, N147, C157 and C146.", "eV": {"r²SCAN+rVV10": -3.22, "HSE06-D3(BJ)": -3.55, "rev-vdW-DF2": -2.76, "RPBE": -0.88, "ωB97M-V": -3.42}, "agreement": "The slab's 4 methods with dispersion agree on the sign, and span 0.79 eV, or 25% of r²SCAN+rVV10's value. RPBE, without dispersion, has the same sign as r²SCAN+rVV10."}, {"quantity": "reaction energy before anything leaves", "definition": "The energy of the path's end less that of the reactants apart.", "eV": {"r²SCAN+rVV10": -3.35, "HSE06-D3(BJ)": -3.67, "rev-vdW-DF2": -2.79, "RPBE": 0.4, "ωB97M-V": -3.67}, "agreement": "The slab's 4 methods with dispersion agree on the sign, and span 0.88 eV, or 26% of r²SCAN+rVV10's value. RPBE, without dispersion, has the opposite sign to r²SCAN+rVV10."}, {"quantity": "desorption energy of what leaves", "definition": "The energy of the products apart less that of the path's end. It includes the surface's relaxation afterwards, and no barrier to it was searched for.", "eV": {"r²SCAN+rVV10": 0.73, "HSE06-D3(BJ)": 0.64, "rev-vdW-DF2": 0.59, "RPBE": -0.57, "ωB97M-V": 0.78}, "agreement": "The slab's 4 methods with dispersion agree on the sign, and span 0.19 eV, or 26% of r²SCAN+rVV10's value. RPBE, without dispersion, has the opposite sign to r²SCAN+rVV10.", "zero_point_term_to_add_eV": {"r²SCAN+rVV10": -0.09}}], "notes": ["No rate is given, since the barrier or the vibrations that were calculated don't support one."], "states": {"about": "All of these are r²SCAN+rVV10's, unless a key names another method. An atom's number is its place in the cell, and a bonded neighbour is any atom within about 1.3 times the sum of the covalent radii, which at a saddle can be a mere contact. Energies count from the surface before the step, with any arriving gas far away. An imaginary wavenumber is from DFT's curvature along a direction that the optimiser's model gave, so its size is a lower limit. Stiff vibrations are the harmonic ones above 1300 cm⁻¹, of the atoms around the reacting bonds alone. A slab's gap and edges are those of the whole thin slab at its k-points, surface states and underside included, so they aren't the material's own. Where a molecule has no bound empty level, its LUMO is a state of its box. The dipole is the whole cell's, and is positive where its positive end is on top.", "in_order": [{"state": "the surface before the step", "is": "a minimum", "lengths_Å": {"O115–H121": 0.96}, "stiff_vibrations_per_cm": [3809], "bonded_neighbours_Å": {"O110": "Zr97 2.08, Zr101 2.22, Zr105 2.27", "O115": "H121 0.96, Zr92 2.22, Zr105 2.22", "H121": "O115 0.96"}, "bader_charges_e": {"O110": -1.35, "O115": -1.28, "H121": 0.57}, "gap_eV": {"r²SCAN+rVV10": 4.43, "HSE06-D3(BJ)": 5.56}, "band_edges_from_the_vacuum_eV": {"r²SCAN+rVV10": {"highest_filled": -6.52, "lowest_empty": -2.09}, "HSE06-D3(BJ)": {"highest_filled": -7.22, "lowest_empty": -1.67}}, "dipole_e_Å": 0.0}, {"state": "the arriving gas", "is": "a molecule of ZrC₈H₂₄N₄", "lengths_Å": {"Zr127–N129": 2.06}, "bonded_neighbours_Å": {"Zr127": "N156 2.06, N138 2.06, N147 2.06, N129 2.06", "N129": "C130 1.44, C128 1.45, Zr127 2.06"}, "bader_charges_e": {"Zr127": 2.36, "N129": -1.26}, "homo_lumo_gap_eV": {"r²SCAN+rVV10": 4.14, "HSE06-D3(BJ)": 4.75}}, {"state": "the adsorbed complex", "is": "a minimum off the path, the lowest that was found with the gas whole, which may lie at another site", "energy_eV": -3.07, "lengths_Å": {"Zr127–N129": 2.34, "Zr127–O118": 2.18, "Zr127–O108": 2.25}, "bonded_neighbours_Å": {"O108": "Zr102 2.20, Zr127 2.25, Zr105 2.29, Zr98 2.30", "O118": "H126 0.96, Zr98 2.17, Zr127 2.18", "Zr127": "N156 2.07, N138 2.19, N147 2.27, N129 2.34, O118 2.18, O108 2.25, C155 2.74", "N129": "C130 1.47, C128 1.47, Zr127 2.34, Zr105 2.43"}, "bader_charges_e": {"O108": -1.37, "O118": -1.28, "Zr127": 2.48, "N129": -1.22, "sum over the atoms from the gas": 0.07}, "gap_eV": {"r²SCAN+rVV10": 2.88, "HSE06-D3(BJ)": 3.82}, "dipole_e_Å": 0.27, "other_bonds_since_the_reactants": "Zr102–N147, Zr105–N129, O108–Zr127 and O118–Zr127 formed, and Zr105–O118 parted"}, {"state": "the path's start", "is": "a minimum", "energy_eV": -2.67, "lengths_Å": {"H121–N129": 1.79, "Zr127–O110": 2.38, "O115–H121": 1.0, "Zr127–N129": 2.19}, "other_bonds_since_the_reactants": "Zr101–N156, Zr105–N138 and O119–Zr127 formed, and Zr103–O119 and Zr105–O118 parted"}, {"state": "the saddle", "is": "a saddle", "energy_eV": -2.6, "lengths_Å": {"H121–N129": 1.4, "Zr127–O110": 2.32, "O115–H121": 1.15, "Zr127–N129": 2.3}, "angles_deg": {"O115–H121–N129": 171, "Zr127–N129–H121": 82, "N129–Zr127–O110": 104}, "imaginary_wavenumber_per_cm": 649, "bonded_neighbours_Å": {"O110": "Zr97 2.15, Zr105 2.20, Zr101 2.27, Zr127 2.32", "O115": "H121 1.15, Zr92 2.03, Zr105 2.24", "H121": "O115 1.15", "Zr127": "N147 2.07, N138 2.24, N129 2.30, N156 2.30, O119 2.15, O110 2.32", "N129": "C130 1.45, C128 1.46, Zr127 2.30"}, "bader_charges_e": {"O110": -1.37, "O115": -1.3, "H121": 0.56, "Zr127": 2.54, "N129": -1.2}, "gap_eV": {"r²SCAN+rVV10": 2.85, "HSE06-D3(BJ)": 3.8}, "dipole_e_Å": 0.16, "other_bonds_since_the_reactants": "Zr101–N156, Zr105–N138 and O119–Zr127 formed, and Zr103–O119 and Zr105–O118 parted"}, {"state": "the path's end", "is": "a minimum", "energy_eV": -3.35, "lengths_Å": {"H121–N129": 1.03, "Zr127–O110": 2.41, "O115–H121": 2.27, "Zr127–N129": 2.53}, "bonded_neighbours_Å": {"O110": "Zr97 2.12, Zr105 2.20, Zr101 2.22, Zr127 2.41", "O115": "Zr92 2.07, Zr127 2.18, Zr105 2.26", "H121": "N129 1.03", "Zr127": "N147 2.08, N138 2.32, N156 2.44, N129 2.53, O119 2.12, O115 2.18, O110 2.41", "N129": "H121 1.03, C130 1.47, C128 1.47, Zr127 2.53"}, "bader_charges_e": {"O110": -1.34, "O115": -1.31, "H121": 0.43, "Zr127": 2.55, "N129": -1.11}, "gap_eV": {"r²SCAN+rVV10": 2.9, "HSE06-D3(BJ)": 3.86}, "dipole_e_Å": 0.24, "other_bonds_since_the_reactants": "Zr101–N156, Zr105–N138, O115–Zr127 and O119–Zr127 formed, and Zr103–O119 and Zr105–O118 parted"}, {"state": "the surface after the step", "is": "a minimum", "lengths_Å": {"Zr127–O110": 2.22}, "bonded_neighbours_Å": {"O110": "Zr97 2.14, Zr101 2.20, Zr127 2.22, Zr105 2.30", "O115": "Zr92 2.06, Zr127 2.17, Zr105 2.24", "Zr127": "N147 2.04, N138 2.26, N156 2.31, O119 2.12, O115 2.17, O110 2.22, C148 2.86"}, "bader_charges_e": {"O110": -1.35, "O115": -1.31, "Zr127": 2.54}, "gap_eV": {"r²SCAN+rVV10": 3.16, "HSE06-D3(BJ)": 4.15}, "band_edges_from_the_vacuum_eV": {"r²SCAN+rVV10": {"highest_filled": -5.06, "lowest_empty": -1.9}, "HSE06-D3(BJ)": {"highest_filled": -5.67, "lowest_empty": -1.52}}, "dipole_e_Å": 0.16, "other_bonds_since_the_reactants": "Zr101–N156, Zr105–N138, O115–Zr127 and O119–Zr127 formed, and Zr103–O119 and Zr105–O118 parted"}, {"state": "the leaving gas", "is": "a molecule of C₂H₇N", "lengths_Å": {"H121–N129": 1.01}, "bonded_neighbours_Å": {"H121": "N129 1.01", "N129": "H121 1.01, C130 1.45, C128 1.45"}, "bader_charges_e": {"H121": 0.34, "N129": -1.03}, "homo_lumo_gap_eV": {"r²SCAN+rVV10": 5.15, "HSE06-D3(BJ)": 5.6}}]}, "structures": {"about": "Positions in Å of the reacting groups and the atoms that hold them, with the vacuum along +z. The slab is periodic in its plane, so two bonded atoms may be printed a cell apart. The minima and saddles are r²SCAN+rVV10's.", "the path's start": "Zr92 7.20 -1.92 13.98; Zr97 7.73 2.07 14.36; Zr101 4.55 3.32 14.59; Zr105 4.37 -0.21 14.79; O110 5.78 1.45 15.00; O115 6.23 -1.17 15.64; O119 7.61 2.29 16.54; H121 6.67 -0.87 16.49; Zr127 5.82 1.41 17.38; C128 7.05 -0.89 19.14; N129 7.32 -0.08 17.95; C130 8.76 -0.14 17.74; H131 7.17 -1.96 18.95; H132 7.74 -0.63 19.95; H133 6.04 -0.72 19.51; H134 9.31 0.36 18.56; H135 9.05 0.34 16.81; H136 9.12 -1.18 17.70; C137 4.27 -1.53 17.71; N138 4.23 -0.17 17.14; C139 3.00 0.44 17.68; H140 3.36 -2.08 17.42; H141 5.14 -2.08 17.37; H142 4.29 -1.48 18.81; H143 2.99 1.52 17.55; H144 2.90 0.21 18.75; H145 2.10 0.05 17.18; C146 6.86 2.15 20.11; N147 5.62 1.89 19.39; C148 4.51 2.24 20.24; H149 7.73 1.90 19.51; H150 6.91 1.57 21.04; H151 6.94 3.22 20.39; H152 3.55 2.04 19.76; H153 4.54 1.65 21.17; H154 4.52 3.30 20.53; C155 5.64 4.46 17.52; N156 4.78 3.45 16.91; C157 3.42 3.80 17.34; H158 6.67 4.37 17.17; H159 5.29 5.47 17.27; H160 5.63 4.37 18.62; H161 2.68 3.17 16.84; H162 3.27 3.68 18.42; H163 3.21 4.85 17.11", "the saddle": "Zr92 7.18 -1.90 14.03; Zr97 7.73 2.07 14.35; Zr101 4.54 3.32 14.58; Zr105 4.38 -0.23 14.78; O110 5.78 1.47 14.99; O115 6.24 -1.13 15.65; O119 7.62 2.22 16.55; H121 6.74 -0.84 16.64; Zr127 5.79 1.40 17.31; C128 7.01 -1.06 19.02; N129 7.28 -0.28 17.81; C130 8.73 -0.24 17.66; H131 7.15 -2.14 18.84; H132 7.70 -0.78 19.82; H133 6.00 -0.90 19.38; H134 9.21 0.32 18.48; H135 9.02 0.24 16.72; H136 9.16 -1.25 17.66; C137 4.23 -1.57 17.68; N138 4.23 -0.19 17.15; C139 3.03 0.45 17.71; H140 3.31 -2.07 17.37; H141 5.09 -2.13 17.31; H142 4.25 -1.55 18.77; H143 3.06 1.53 17.60; H144 2.94 0.21 18.78; H145 2.11 0.11 17.22; C146 6.97 2.04 19.99; N147 5.69 1.84 19.34; C148 4.63 2.20 20.25; H149 7.81 1.78 19.33; H150 7.07 1.42 20.90; H151 7.11 3.09 20.30; H152 3.65 2.05 19.80; H153 4.68 1.59 21.17; H154 4.70 3.25 20.57; C155 5.66 4.43 17.52; N156 4.78 3.43 16.92; C157 3.42 3.80 17.36; H158 6.68 4.33 17.16; H159 5.33 5.44 17.27; H160 5.66 4.34 18.62; H161 2.67 3.18 16.87; H162 3.29 3.68 18.45; H163 3.23 4.85 17.13", "the path's end": "Zr92 7.12 -1.85 14.12; Zr97 7.73 2.07 14.26; Zr101 4.56 3.27 14.61; Zr105 4.31 -0.21 14.73; O110 5.77 1.42 14.78; O115 6.24 -0.87 15.72; O119 7.73 2.00 16.42; H121 8.23 -1.00 16.79; Zr127 6.10 0.82 17.08; C128 7.75 -1.59 18.65; N129 8.15 -0.54 17.70; C130 9.49 -0.06 18.04; H131 8.49 -2.40 18.68; H132 7.65 -1.16 19.65; H133 6.78 -2.00 18.37; H134 9.48 0.49 18.98; H135 9.88 0.60 17.26; H136 10.19 -0.89 18.15; C137 4.27 -1.64 17.57; N138 4.06 -0.28 17.02; C139 2.81 0.23 17.63; H140 3.36 -2.23 17.41; H141 5.10 -2.13 17.06; H142 4.48 -1.62 18.64; H143 2.26 0.87 16.94; H144 2.99 0.79 18.54; H145 2.15 -0.62 17.86; C146 7.02 1.67 19.71; N147 5.91 0.91 19.15; C148 5.06 0.48 20.23; H149 7.67 2.08 18.93; H150 7.65 1.05 20.37; H151 6.67 2.52 20.30; H152 4.22 -0.10 19.87; H153 5.61 -0.15 20.95; H154 4.66 1.33 20.80; C155 5.94 4.05 17.47; N156 5.05 3.02 16.90; C157 3.78 3.25 17.60; H158 6.92 4.04 17.01; H159 5.52 5.04 17.32; H160 6.06 3.90 18.56; H161 2.98 2.63 17.19; H162 3.86 3.03 18.68; H163 3.48 4.30 17.51"}, "notes_on_the_results": {"doubts": ["The path's start lies 0.40 eV above the adsorbed complex. No path up to it was converged, so a higher saddle may lie there. Or a much easier way may start from that complex.", "Another proposed path, which might be lower, came to nothing in DFT. The path has a hump, at which no saddle was found.", "This path's product lies 0.6 eV above the lowest that was found in r²SCAN+rVV10, so the rise to it is this path's alone, and the step's may be far lower."]}, "run_times": ["search for the step's paths with the learned potential PET-MAD and D3(BJ) (163 atoms): 6,479 s on 16 vCPUs (AMD EPYC).", "first guesses at the step's saddles with the learned potential PET-MAD and D3(BJ) (163 atoms): 790 s on 16 vCPUs (AMD EPYC).", "searches for saddles and their ends with a learned potential, and not DFT, 3 runs (163 atoms): 57 to 303 s each on one shared H100.", "turning groups about their bonds, with no energies: 2 s on 4 vCPUs (Intel Xeon).", "relaxations with a learned potential, and not DFT, 2 runs (153 to 163 atoms): 50 to 68 s each on one shared H100.", "checks of the proposed structures with the learned potential PET-MAD and D3(BJ), 2 runs (163 atoms): 56 to 866 s each on 8 vCPUs (AMD EPYC).", "r²SCAN+rVV10 relaxation in our DFT code, with the learned potential PET-MAD choosing the steps, 8 runs (126 to 163 atoms): 37 to 131 s each on 16 vCPUs (AMD EPYC).", "r²SCAN+rVV10 single point in our DFT code, with a search for lower electronic states, 11 runs (126 to 163 atoms): 74 to 145 s each on 16 vCPUs (AMD EPYC).", "r²SCAN+rVV10 relaxation of a molecule in our DFT code, with the learned potential PET-MAD choosing the steps (37 atoms): 56 s on 16 vCPUs (AMD EPYC).", "r²SCAN+rVV10 single point of a molecule in our DFT code, with a search for lower electronic states (37 atoms): 48 s on 16 vCPUs (AMD EPYC).", "r²SCAN+rVV10 search for saddles and their ends in our DFT code, with the learned potential PET-MAD choosing the steps (163 atoms): 4,295 s on 16 vCPUs (AMD EPYC).", "search for the lowest product with the learned potential PET-MAD and D3(BJ) (163 atoms): 948 s on 16 vCPUs (AMD EPYC).", "r²SCAN+rVV10 relaxation of a molecule in our DFT code, with the learned potential PET-MAD choosing the steps, 2 runs (10 atoms): 23 to 26 s each on 8 vCPUs (AMD EPYC).", "r²SCAN+rVV10 single point of a molecule in our DFT code, with a search for lower electronic states, 2 runs (10 atoms): 17 to 25 s each on 8 vCPUs (AMD EPYC).", "rev-vdW-DF2 single point in our DFT code, with a search for lower electronic states, 2 runs (126 to 153 atoms): 42 to 51 s each on 16 vCPUs (AMD EPYC).", "RPBE single point in our DFT code, with a search for lower electronic states, 2 runs (126 to 153 atoms): 33 to 45 s each on 16 vCPUs (AMD EPYC).", "HSE06-D3(BJ) single point in our DFT code, with a search for lower electronic states, 2 runs (126 to 153 atoms): 21 to 22 s each on one H200.", "ωB97M-V single point in our DFT code, with a search for lower electronic states, 2 runs (126 to 153 atoms): 45 to 47 s each on one H200.", "rev-vdW-DF2 single point of a molecule in our DFT code, with a search for lower electronic states (37 atoms): 21 s on 16 vCPUs (AMD EPYC).", "RPBE single point of a molecule in our DFT code, with a search for lower electronic states (37 atoms): 14 s on 16 vCPUs (AMD EPYC).", "HSE06-D3(BJ) single point of a molecule in our DFT code, with a search for lower electronic states (37 atoms): 14 s on one H200.", "ωB97M-V single point of a molecule in our DFT code, with a search for lower electronic states (37 atoms): 23 s on one H200.", "rev-vdW-DF2 single point of a molecule in our DFT code, with a search for lower electronic states (10 atoms): 20 s on 8 vCPUs (AMD EPYC).", "RPBE single point of a molecule in our DFT code, with a search for lower electronic states (10 atoms): 13 s on 8 vCPUs (AMD EPYC).", "HSE06-D3(BJ) single point of a molecule in our DFT code, with a search for lower electronic states (10 atoms): 24 s on 8 vCPUs (AMD EPYC).", "ωB97M-V single point of a molecule in our DFT code, with a search for lower electronic states (10 atoms): 57 s on 8 vCPUs (AMD EPYC).", "rev-vdW-DF2 single points on 4 structures in our DFT code, with a search for lower electronic states (163 atoms): 227 s on 16 vCPUs (AMD EPYC).", "RPBE single points on 4 structures in our DFT code, with a search for lower electronic states (163 atoms): 166 s on 16 vCPUs (AMD EPYC).", "HSE06-D3(BJ) single points on 4 structures in our DFT code, with a search for lower electronic states (163 atoms): 88 s on one H200.", "ωB97M-V single points on 4 structures in our DFT code, with a search for lower electronic states (163 atoms): 169 s on one H200.", "r²SCAN+rVV10 force constants by finite differences in our DFT code, 6 runs (37 to 163 atoms): 455 to 1,817 s each on 16 vCPUs (AMD EPYC).", "r²SCAN+rVV10 force constants by finite differences in our DFT code (10 atoms): 162 s on 8 vCPUs (AMD EPYC)."]}